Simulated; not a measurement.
{"material": "amorphous SiO₂/largely crystalline HfO₂ with an oxide layer of 75% Sc and 25% Sm", "family": "dipole layers between amorphous silica and largely crystalline hafnia", "design": {"dopant": "Sm", "codopant": "Sc", "share": 75}, "added_cations_1e14_per_cm2": {"Sc": 5.44, "Sm": 1.81}, "method": "Learned potentials made this structure. NEP89 quenched the two films, and PET-MAD relaxed them, and then, with every mass set to 25 u, melted the middle of the stack at 5000 K, held it at 3200 K for 4.5 ps, cooled it to 1400 K in 9 ps and then to 100 K, and relaxed it. r²SCAN in our DFT code at 500 eV (PAW, Γ point, dipole correction) then relaxed it for up to 12 steps, towards 0.12 eV/Å. Atoms tagged 0 stayed where the potentials put them, and those tagged 2 moved as one body. The undoped stacks' and crystalline oxides' values were calculated beforehand in our DFT code, with the same PAW files. A threshold shift is the vacuum step of a blank, which is the same stack with a layer of HfO₂, less this stack's. The learned potential is poor for open 4f shells, so it melted Y in place of Sm, and only the DFT relaxation tells the two apart. There Sm is trivalent, with its 4f electrons held in the core, so their levels are left out of the gap.", "check_against_measurements": "This method missed its check: for six elements, differences between mean shifts were 0.32 V off, where 0.25 was allowed and predicting no change gives 0.44. That supports a large change's direction, and not its size. The other quantities are unchecked. Measured with Sc alone, in other stacks: −0.05 V for a whole film of its oxide, with fixed charge taken out (Adachi et al., ECS Transactions 11(4), 157, 2007). No measured shift was compared for Sm.", "limits": "There is no silicon channel, gate metal or fixed charge, and the layer was put at the interface by hand. The potentials have no explicit long-range electrostatics. PET-MAD's energies favour large dipoles more than r²SCAN's do, so it probably exaggerates differences between layers. The slab's free faces can set its gap. The melt's height is fixed by an assumed volume for each oxide, which the added thickness mostly repeats.", "note": "This is one small glass. Its step scatters from glass to glass by 0.6 to 1.2 V, depending on the layer, so only the mean of many is a prediction. A state's shares are as our DFT code divides it among the atoms, and another division would give other shares.", "caution": "Some of these results are doubtful; see the notes after them.", "zero_of_the_shifts": "The blank only adds HfO₂ to HfO₂, which should shift nothing, yet its vacuum step lies 0.26 ± 0.05 V from that of the stack with no layer, for an unknown cause. So the zero of these shifts is unsure by about that much, and those from the blank were mostly more negative than the measured ones. This layer's mean shift is negative from the blank and positive from the stack with no layer, so the calculation doesn't show which way it moves a threshold.", "threshold_shift_of_all_cells_V": {"mean": -0.193, "standard_error": 0.064, "cells": 128, "mean_from_the_stack_with_no_layer": 0.072}, "r2SCAN": {"vacuum_step_hafnia_less_silica_eV": -2.206, "slab_gap_eV": 3.958, "highest_filled_state_shares": {"Si": 0.03, "O": 0.96, "Hf": 0.0, "Sc": 0.01, "Sm": 0.0}, "lowest_empty_state_shares": {"Si": 0.0, "O": 0.39, "Hf": 0.61, "Sc": 0.0, "Sm": 0.0}, "threshold_shift_V": 0.185, "largest_force_left_eV_per_angstrom": 0.89, "dopants": {"Sc": {"effective_coordination_number": 4.6, "oxygen_bond_angstrom": 2.066, "share_of_its_oxygens_on_Si": 0.39, "share_of_its_oxygens_on_Hf": 0.65}, "Sm": {"effective_coordination_number": 6.15, "oxygen_bond_angstrom": 2.357, "share_of_its_oxygens_on_Si": 0.27, "share_of_its_oxygens_on_Hf": 0.82}}, "Si_O_Si_bridges": 43, "oxygens_on_one_Si": 11, "O_O_bonds": 0}, "structure_from_the_learned_potentials": {"cell_angstrom": [10.5, 10.5, 29.0], "elements": "Si O O Si O O Si O O O O O O O O O O O Si Si O Si O O O O Si Si O O Si O O Si Si O Si O Si Si O O O O Si Si O O O O O O O Si Si O O O Si Si Si O O Si O O O Si O O O Si O Hf Hf O Hf O O O Hf O O Hf O O O O O O Hf Hf Hf O O O O Hf O Hf Hf O O Hf Hf O O Hf O Hf Hf O Hf O Hf O Hf O O O O O Hf O O Hf O O O Hf O O O O O O O O O O O Hf O Hf O Sc O O O O O Sc O O O Sm O Sc O Sc O Sc Sm Sc", "tags": "11011001011100100110111101100100010001010000011110010010001101101000101011122212211221222112121122221112122112222112111122112212112121122122111211111111111111111111", "positions_angstrom": [[3.024, 9.523, 11.19], [3.547, 6.888, 9.745], [6.627, 9.704, 5.546], [9.46, 1.936, 12.339], [7.428, 5.834, 12.787], [6.718, 4.893, 7.74], [4.509, 2.993, 8.454], [5.9, 2.879, 9.25], [7.6, 8.615, 7.838], [8.763, 3.207, 13.045], [5.209, 6.172, 11.613], [7.162, 9.595, 10.711], [5.556, 5.339, 5.403], [1.045, 4.351, 6.064], [4.087, 9.756, 9.996], [8.348, 3.036, 8.404], [1.243, 9.675, 5.677], [7.289, 4.649, 10.4], [0.816, 5.967, 11.164], [0.204, 8.68, 6.454], [3.562, 8.133, 11.988], [7.618, 9.705, 12.325], [3.253, 0.184, 12.281], [0.793, 7.05, 9.964], [4.457, 6.346, 7.523], [9.9, 2.18, 10.744], [3.685, 6.622, 11.307], [7.862, 9.688, 6.623], [9.864, 2.401, 6.367], [0.381, 4.563, 10.538], [4.021, 10.445, 8.563], [7.293, 3.114, 5.955], [2.915, 6.08, 5.43], [0.654, 3.03, 10.065], [3.371, 5.82, 8.586], [4.822, 3.277, 6.874], [7.117, 3.914, 8.984], [9.366, 8.783, 10.026], [1.555, 5.878, 6.32], [6.877, 5.957, 11.288], [3.652, 4.265, 9.003], [3.831, 10.454, 5.443], [1.917, 5.953, 7.901], [3.85, 1.557, 8.652], [6.113, 4.17, 6.402], [3.482, 4.536, 14.566], [7.285, 7.122, 10.189], [9.522, 6.512, 14.705], [6.216, 9.508, 13.21], [1.891, 1.73, 6.296], [5.171, 9.845, 7.581], [2.366, 5.801, 11.746], [8.015, 0.734, 7.112], [0.844, 2.901, 6.8], [9.818, 7.572, 13.44], [9.223, 9.119, 5.945], [2.683, 10.059, 7.728], [0.941, 3.118, 8.414], [0.411, 8.574, 9.636], [7.806, 8.555, 9.596], [2.395, 0.167, 6.241], [4.186, 5.971, 14.279], [3.918, 8.894, 14.791], [8.362, 2.306, 6.933], [1.523, 9.422, 10.533], [4.749, 7.971, 5.524], [0.517, 7.113, 6.062], [4.431, 6.442, 5.909], [8.563, 8.457, 12.854], [0.293, 8.938, 8.061], [1.962, 2.451, 10.813], [5.069, 9.499, 5.982], [0.022, 9.088, 17.973], [6.476, 2.423, 19.43], [9.474, 0.418, 17.888], [3.748, 9.186, 21.777], [4.865, 7.437, 22.066], [6.23, 0.434, 23.539], [5.08, 7.446, 20.056], [3.746, 5.691, 21.778], [4.863, 0.436, 22.064], [10.428, 2.387, 17.869], [7.995, 9.56, 18.383], [7.529, 9.18, 23.167], [3.748, 2.188, 21.776], [2.558, 9.546, 17.6], [8.998, 5.683, 21.778], [6.274, 2.18, 21.58], [8.673, 0.43, 23.589], [2.084, 5.333, 17.654], [0.973, 5.572, 19.412], [2.28, 9.184, 23.171], [3.656, 3.993, 18.059], [3.424, 3.938, 23.59], [1.934, 7.406, 16.192], [2.544, 2.197, 17.671], [8.673, 3.929, 23.588], [4.862, 3.939, 22.064], [8.678, 7.432, 23.595], [7.525, 2.18, 23.165], [4.033, 0.454, 18.0], [10.325, 7.363, 19.98], [2.512, 0.523, 19.671], [2.277, 2.186, 23.166], [3.326, 7.471, 17.596], [0.981, 3.937, 23.54], [8.999, 9.18, 21.777], [1.389, 9.315, 19.432], [5.045, 3.951, 19.94], [10.117, 7.432, 22.069], [10.113, 3.932, 22.065], [1.028, 9.175, 21.587], [7.528, 5.681, 23.167], [0.404, 1.821, 13.187], [6.304, 8.988, 19.369], [3.429, 7.439, 23.597], [1.282, 2.238, 19.453], [7.45, 4.251, 19.02], [2.542, 1.053, 14.652], [5.475, 0.458, 19.683], [6.276, 9.178, 21.583], [6.236, 7.432, 23.54], [2.352, 1.964, 12.707], [4.691, 5.83, 17.965], [6.231, 3.935, 23.538], [2.277, 5.687, 23.17], [10.398, 0.479, 19.787], [1.024, 2.18, 21.582], [7.386, 7.176, 19.044], [8.883, 3.808, 17.532], [6.275, 5.682, 21.582], [4.903, 0.66, 16.254], [1.026, 5.68, 21.584], [2.388, 3.937, 19.686], [5.752, 1.897, 14.128], [3.423, 0.438, 23.589], [8.997, 2.179, 21.774], [2.29, 7.449, 19.278], [0.986, 7.431, 23.545], [0.982, 0.436, 23.54], [7.935, 1.875, 18.111], [6.069, 5.744, 19.47], [0.498, 8.557, 13.868], [10.113, 0.431, 22.065], [4.92, 8.949, 17.962], [4.93, 7.739, 13.727], [1.894, 4.543, 14.99], [8.502, 0.594, 12.458], [10.341, 3.939, 19.93], [5.136, 2.459, 17.988], [3.454, 3.486, 13.315], [4.69, 0.296, 14.263], [7.468, 3.902, 16.053], [10.449, 0.454, 16.135], [10.323, 6.484, 12.303], [1.649, 9.486, 15.36], [9.926, 5.763, 17.848], [5.823, 2.576, 15.866], [4.194, 3.864, 15.924], [9.19, 7.657, 18.408], [9.995, 4.022, 15.805], [8.418, 4.667, 14.237], [1.034, 2.352, 15.781], [0.684, 5.79, 15.96]]}, "structure_after_r2SCAN": {"cell_angstrom": [10.5, 10.5, 29.0], "elements": "Si O O Si O O Si O O O O O O O O O O O Si Si O Si O O O O Si Si O O Si O O Si Si O Si O Si Si O O O O Si Si O O O O O O O Si Si O O O Si Si Si O O Si O O O Si O O O Si O Hf Hf O Hf O O O Hf O O Hf O O O O O O Hf Hf Hf O O O O Hf O Hf Hf O O Hf Hf O O Hf O Hf Hf O Hf O Hf O Hf O O O O O Hf O O Hf O O O Hf O O O O O O O O O O O Hf O Hf O Sc O O O O O Sc O O O Sm O Sc O Sc O Sc Sm Sc", "tags": "11011001011100100110111101100100010001010000011110010010001101101000101011122212211221222112121122221112122112222112111122112212112121122122111211111111111111111111", "positions_angstrom": [[3.034, 9.336, 11.103], [3.312, 6.821, 9.815], [6.627, 9.704, 5.546], [9.364, 2.034, 12.164], [7.031, 6.176, 12.67], [6.718, 4.893, 7.74], [4.509, 2.993, 8.454], [5.888, 2.918, 9.293], [7.6, 8.615, 7.838], [8.693, 3.343, 12.815], [5.087, 5.812, 11.062], [7.108, 9.797, 10.456], [5.556, 5.339, 5.403], [1.045, 4.351, 6.064], [4.1, 9.739, 9.976], [8.348, 3.036, 8.404], [1.243, 9.675, 5.677], [7.449, 4.726, 10.342], [0.612, 5.906, 11.108], [0.204, 8.68, 6.454], [3.759, 8.068, 11.912], [7.491, 9.902, 12.054], [3.127, -0.031, 12.256], [0.471, 6.897, 9.85], [4.457, 6.346, 7.523], [9.763, 2.125, 10.569], [3.606, 6.463, 11.405], [7.862, 9.688, 6.623], [9.864, 2.401, 6.367], [0.37, 4.404, 10.631], [4.021, 10.445, 8.563], [7.293, 3.114, 5.955], [2.915, 6.08, 5.43], [0.575, 2.93, 9.985], [3.371, 5.82, 8.586], [4.822, 3.277, 6.874], [7.117, 3.914, 8.984], [9.316, 8.804, 10.005], [1.555, 5.878, 6.32], [6.715, 5.995, 11.065], [3.652, 4.265, 9.003], [3.831, 10.454, 5.443], [1.917, 5.953, 7.901], [3.85, 1.557, 8.652], [6.113, 4.17, 6.402], [3.204, 4.785, 13.871], [7.12, 7.249, 10.105], [9.259, 7.007, 14.498], [6.095, 9.671, 12.919], [1.891, 1.73, 6.296], [5.171, 9.845, 7.581], [2.092, 5.958, 11.78], [8.015, 0.734, 7.112], [0.844, 2.901, 6.8], [9.612, 7.752, 13.08], [9.223, 9.119, 5.945], [2.683, 10.059, 7.728], [0.941, 3.118, 8.414], [0.337, 8.472, 9.596], [7.765, 8.62, 9.51], [2.395, 0.167, 6.241], [3.994, 6.062, 13.208], [4.388, 8.636, 14.873], [8.362, 2.306, 6.933], [1.539, 9.173, 10.476], [4.749, 7.971, 5.524], [0.517, 7.113, 6.062], [4.431, 6.442, 5.909], [8.334, 8.6, 12.566], [0.293, 8.938, 8.061], [1.848, 2.13, 10.567], [5.069, 9.499, 5.982], [-0.1, 9.614, 17.217], [6.293, 3.004, 18.786], [9.27, 0.951, 17.332], [3.625, 9.751, 21.104], [4.742, 8.003, 21.393], [6.107, 1.0, 22.866], [4.954, 8.0, 19.4], [3.623, 6.256, 21.105], [4.74, 1.002, 21.391], [10.319, 2.872, 17.286], [7.861, 10.083, 17.78], [7.406, 9.745, 22.494], [3.625, 2.754, 21.103], [2.446, 10.076, 16.93], [8.875, 6.249, 21.105], [6.151, 2.746, 20.907], [8.55, 0.996, 22.916], [1.78, 5.543, 16.955], [0.882, 6.116, 18.726], [2.157, 9.75, 22.498], [3.497, 4.529, 17.423], [3.301, 4.504, 22.917], [1.779, 7.862, 15.613], [2.448, 2.672, 17.101], [8.55, 4.494, 22.915], [4.739, 4.505, 21.391], [8.554, 7.998, 22.922], [7.402, 2.745, 22.492], [3.872, 1.015, 17.436], [10.223, 7.996, 19.289], [2.371, 0.985, 19.058], [2.154, 2.752, 22.493], [3.4, 8.153, 16.714], [0.858, 4.502, 22.867], [8.876, 9.745, 21.104], [1.275, 9.718, 18.734], [4.882, 4.533, 19.27], [9.994, 7.997, 21.396], [9.99, 4.497, 21.392], [0.905, 9.741, 20.914], [7.405, 6.246, 22.494], [0.349, 1.881, 12.949], [6.191, 9.546, 18.767], [3.306, 8.004, 22.924], [1.181, 2.738, 18.832], [7.278, 4.827, 18.38], [2.472, 1.175, 14.44], [5.318, 1.051, 19.079], [6.153, 9.744, 20.91], [6.113, 7.998, 22.867], [2.322, 1.836, 12.425], [4.504, 6.372, 17.264], [6.108, 4.5, 22.865], [2.154, 6.253, 22.497], [10.27, 0.98, 19.161], [0.901, 2.746, 20.909], [7.219, 7.726, 18.314], [8.78, 4.305, 17.044], [6.152, 6.248, 20.909], [5.013, 1.062, 15.798], [0.902, 6.246, 20.911], [2.271, 4.464, 19.086], [5.37, 1.997, 13.514], [3.3, 1.004, 22.916], [8.874, 2.745, 21.101], [2.185, 7.904, 18.474], [0.863, 7.997, 22.872], [0.859, 1.002, 22.866], [7.829, 2.418, 17.648], [5.894, 6.316, 18.781], [0.398, 8.684, 13.199], [9.99, 0.996, 21.392], [4.788, 9.574, 17.438], [5.294, 7.772, 13.425], [1.673, 5.018, 14.324], [8.367, 0.738, 12.357], [10.179, 4.484, 19.251], [4.989, 3.018, 17.31], [3.126, 3.55, 12.838], [4.619, 0.335, 13.98], [7.306, 4.235, 15.504], [10.001, 1.026, 15.514], [9.944, 6.382, 12.173], [1.046, 9.93, 14.921], [9.789, 6.294, 17.276], [5.61, 2.944, 15.158], [3.987, 4.305, 15.251], [9.041, 8.172, 17.701], [9.82, 4.53, 15.3], [8.367, 4.951, 13.859], [0.9, 2.865, 15.207], [0.566, 6.27, 15.415]]}, "notes_on_the_results": {"known_limit": "Where our DFT code holds a lanthanide's 4f shell in the core, it uses pslibrary's PAW files with an added f projector. That projector was set by agreement with VASP, so a repeat in VASP isn't wholly independent. "}, "run_times": ["melt and quench of 2 cells with the learned potential PET-MAD, 64 runs (164 atoms): 2,531 to 5,647 s each on 4 vCPUs (AMD EPYC, Intel Xeon).", "r²SCAN relaxation in our DFT code, 128 runs (164 atoms): 131 to 772 s each on 16 vCPUs (AMD EPYC, Intel Xeon).", "HSE06 single point in our DFT code, 4 runs (164 atoms): 539 to 1,003 s each on 16 vCPUs (AMD EPYC, Intel Xeon)."]}